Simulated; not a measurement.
{"material": "ZnS with Cd on 4.17% of the cation sites, stress-free", "series": ["Wurtzites with 2 Cd on cation sites, in a cell of 48 formula units, stress-free: the host changes", "ZnS with 2 X on cation sites, in a cell of 48 formula units, stress-free: the element X changes", "ZnS with n Cd on cation sites, in a cell of 48 formula units, stress-free: the number n changes"], "method": "Plane-wave PAW DFT in our DFT code, with static nuclei, in a neutral periodic cell of 48 formula units, Zn46Cd2S48. Structures were searched with the learned potential PET-MAD, which also proposed the steps, and relaxed on r²SCAN+rVV10's forces at the k-point (¼, ¼, ¼). Values in r²SCAN, PBEsol and LDA are each relaxed again in that functional, on its own lattice, and HSE06's are single points on the r²SCAN+rVV10 structures. Energies, gaps and charges are taken on four k-points that include Γ, after a search for lower electronic states, which also tries spin in the main method, and in the others if the gap is narrow. A gap is between the last filled and the first empty level there, a defect's included. The smooth cutoff is centred at 570 eV, or 510 eV in HSE06. The cell's size and c/a are free, and it keeps its hexagonal shape. The cations are in one fixed quasi-random arrangement. Coordinations are Hoppe's effective ones, with their weighted bond lengths. The dopants' and vacancies' sites aren't searched again in the reversed state, so it can differ in energy. Uniform reversal is a climbing elastic band on which the columns of atoms along c are held in step. The atoms are otherwise free. A barrier is its top over the starting state. That top wasn't tested for a second unstable direction, so a lower way may lie beside it. The polarisation is half the charge that a reversal moves along c, by Berry phases. Those phases, and the images' and the reversed state's energies, are at (¼, ¼, ¼). The steepest slope is the field along c at which the band's own path would run downhill throughout. Nothing is relaxed in a field, so it only estimates the intrinsic coercive field. Real films switch by nuclei and moving walls, at lower fields. The free path holds no atoms, and its barrier depends on the cell's size. It was searched with PET-MAD, on which its way between the saddles rests. The other methods have only the saddle that is highest in the main one.", "known_errors": ["The checks against measurements give mean differences, for r²SCAN+rVV10 unless another method is named. Our marks were set beforehand. A value's is in brackets, and changes between compositions or stresses have to be within 50% of their size, with 80% going the right way.", "The polarisation, against the remanent one of AlScN, AlBN, AlYN, AlGdN, GaScN and ZnMgO films: 7% off on 15 values (mark 10%); the changes are 37% off; 6 of 6 go the right way. This met our marks.", "The steepest slope of a uniform reversal's energy against its polarisation, in stress-free cells, against alloy films' coercive fields: 4.0 times as large on 9 values (mark 50%). This missed our marks. In clamped AlScN it's 6 times. Films switch by nuclei and moving walls.", "That slope's relative changes, against those of coercive fields: the changes are 39% off; 12 of 14 go the right way. This met our marks.", "Barriers have no measured values. Other dopants weren't checked, nor the effects of vacancies.", "VASP's r²SCAN+rVV10 differs by 1% on 6 barriers (of 228 meV per formula unit on average).", "In undoped crystals, on 24 barriers (of 409 meV per formula unit on average), the differences from the RPA are 3% for r²SCAN+rVV10, 4% for r²SCAN, 8% for PBEsol, 4% for LDA and 2% for HSE06.", "The free path is searched twice, the second time harder, and the lower sound one is kept. ", "Our DFT code warns that the Berry phases' mesh is coarse, but 2×2×4 k-points changed 7 polarisations by 0.2% at most.", "Another quasi-random arrangement of the dopants changed 12 uniform barriers by 4% on average, and 19 meV per formula unit at most."], "starting_state": {"r²SCAN+rVV10": {"a_A": 3.805, "c_A": 6.247, "c_over_a": 1.642, "mean_u": 0.374, "least_and_most_buckling_of_a_column_A": [0.7, 0.8], "volume_per_cation_site_A3": 39.16, "by_element": {"Zn": {"coordination": 4.0, "bond_A": 2.328, "bader_charge_e": 0.97}, "Cd": {"coordination": 4.0, "bond_A": 2.495, "bader_charge_e": 0.93}, "S": {"coordination": 4.0, "bond_A": 2.332, "bader_charge_e": -0.97}}}, "gap_eV": {"r²SCAN+rVV10": 2.7, "HSE06": 3.41}}, "uniform_reversal": {"by the layered hexagonal structure": {"motion": "Each buckled layer flattens, and buckles the other way.", "barrier_meV_per_formula_unit": {"r²SCAN+rVV10": 342.1, "r²SCAN": 340.7, "PBEsol": 334.8, "LDA": 354.7, "HSE06": 329.6}, "polarisation_uC_per_cm2": {"r²SCAN+rVV10": 63.7, "r²SCAN": 63.0, "PBEsol": 63.9, "LDA": 65.6}, "steepest_slope_as_a_field_there_and_back_MV_per_cm": {"r²SCAN+rVV10": [33.8, 33.3], "r²SCAN": [30.9, 30.9], "PBEsol": [38.3, 38.6]}, "reversed_state's_energy_meV_per_formula_unit": {"r²SCAN+rVV10": 0.0, "r²SCAN": 0.0, "PBEsol": 0.0, "LDA": 0.0}, "no_field": "In LDA the band takes another way, or is too irregular for one.", "r²SCAN+rVV10": {"anions'_mean_travel_against_the_cations_A": 1.574, "effective_charge_of_an_anion_over_that_travel_e": -1.98, "images": {"charge_switched_uC_per_cm2": [0.0, 2.3, 7.0, 16.9, 30.8, 47.2, 63.7, 80.3, 96.1, 110.2, 120.3, 125.1, 127.4], "energy_meV_per_formula_unit": [0.0, 14.2, 53.3, 125.8, 224.1, 310.8, 342.2, 310.2, 226.9, 127.2, 52.9, 13.8, 0.0], "largest_force_left_eV_per_A": 0.03}}, "top": {"r²SCAN+rVV10": {"a_A": 3.956, "c_A": 5.809, "c_over_a": 1.469, "mean_u": 0.5, "least_and_most_buckling_of_a_column_A": [0.0, 0.0], "volume_per_cation_site_A3": 39.37, "by_element": {"Zn": {"coordination": 3.3, "bond_A": 2.3, "bader_charge_e": 1.0}, "Cd": {"coordination": 4.2, "bond_A": 2.541, "bader_charge_e": 0.97}, "S": {"coordination": 3.3, "bond_A": 2.309, "bader_charge_e": -1.0}}}, "gap_eV": {"r²SCAN+rVV10": 1.85, "HSE06": 2.56}}}}, "lowest_free_path_found": {"search": "PET-MAD relaxed 10 paths, towards 1 reversed state. The one that was kept, by its r²SCAN+rVV10 top, began as the route by the layered hexagonal structure, taken by single columns. It has 22 high summits in PET-MAD, of which r²SCAN+rVV10 refined 2.", "barrier_meV_per_formula_unit": {"r²SCAN+rVV10": 85.6, "r²SCAN": 78.4, "PBEsol": 78.5, "LDA": 87.7, "HSE06": 71.2}, "r²SCAN+rVV10": {"barrier_eV_per_cell": 4.11, "barrier_over_the_lowest_uniform_one": 0.25, "columns_at_the_top": {"under a fifth of the way": 17, "on their way": 1, "over four fifths of the way": 6}}, "top": {"r²SCAN+rVV10": {"a_A": 3.834, "c_A": 6.305, "c_over_a": 1.644, "mean_u": 0.4398, "least_and_most_buckling_of_a_column_A": [-0.8, 0.83], "volume_per_cation_site_A3": 40.14, "by_element": {"Zn": {"coordination": 4.0, "bond_A": 2.327, "bader_charge_e": 0.98}, "Cd": {"coordination": 4.0, "bond_A": 2.501, "bader_charge_e": 0.93}, "S": {"coordination": 3.9, "bond_A": 2.332, "bader_charge_e": -0.97}}}, "gap_eV": {"r²SCAN+rVV10": 2.7, "HSE06": 3.4}}}, "changes": {"from": "ZnS, stress-free", "the barrier to uniform reversal by the layered hexagonal structure, in meV per formula unit": {"r²SCAN+rVV10": -7.6, "r²SCAN": -8.2, "PBEsol": -6.4, "LDA": -6.9, "HSE06": -5.5, "methods_agree_on_the_sign": "yes"}, "the barrier on the lowest free path found, in meV per formula unit": {"r²SCAN+rVV10": -2.2, "r²SCAN": -2.5, "PBEsol": -2.4, "LDA": -2.4, "HSE06": -2.5, "methods_agree_on_the_sign": "yes"}, "the polarisation that reverses by the layered hexagonal structure, in μC/cm²": {"r²SCAN+rVV10": -0.5, "r²SCAN": -0.5, "PBEsol": -0.5, "LDA": -0.5, "methods_agree_on_the_sign": "yes"}}, "r²SCAN+rVV10_structure_at_the_top_by_the_layered_hexagonal_structure": {"cell_A": [[11.868, 0.0, 0.0], [0.0, 13.704, 0.0], [0.0, 0.0, 11.619]], "fractional_positions": {"Zn": "0.0027 0.9982 0.9636; 0.1694 0.2498 0.9588; 0.0032 0.1678 0.2075; 0.1664 0.4181 0.2160; 0.9952 0.0026 0.4729; 0.1610 0.2563 0.4783; 0.9993 0.1661 0.7293; 0.1662 0.4175 0.7214; 0.0007 0.5006 0.9575; 0.1667 0.7516 0.9648; 0.0047 0.6641 0.2144; 0.1652 0.9156 0.2337; 0.9968 0.4988 0.4797; 0.1643 0.7422 0.4717; 0.9973 0.6685 0.7231; 0.1662 0.9153 0.7036; 0.3332 0.9999 0.9684; 0.4970 0.2484 0.9611; 0.3305 0.1696 0.2342; 0.4942 0.4108 0.2108; 0.5058 0.2559 0.4760; 0.3337 0.1669 0.7029; 0.5029 0.4183 0.7261; 0.3330 0.4995 0.9576; 0.4996 0.7527 0.9843; 0.3282 0.6636 0.2099; 0.4987 0.9230 0.2336; 0.3339 0.5007 0.4807; 0.5013 0.7437 0.4534; 0.3356 0.6684 0.7280; 0.5004 0.9140 0.7028; 0.6644 0.9983 0.9590; 0.8338 0.2492 0.9650; 0.6662 0.1660 0.2064; 0.8390 0.4103 0.2088; 0.6718 0.0030 0.4772; 0.8336 0.2485 0.4717; 0.6669 0.1671 0.7293; 0.8305 0.4169 0.7281; 0.6664 0.4997 0.9841; 0.8338 0.7513 0.9833; 0.8357 0.9245 0.2149; 0.6695 0.4971 0.4529; 0.8348 0.7511 0.4534; 0.6668 0.6668 0.7187; 0.8332 0.9151 0.7226", "Cd": "0.3328 0.0009 0.4678; 0.6672 0.6657 0.2193", "S": "0.0030 0.0029 0.2158; 0.1664 0.2523 0.2167; 0.0006 0.1672 0.4710; 0.1652 0.4209 0.4686; 0.0003 0.9994 0.7208; 0.1664 0.2505 0.7203; 0.0010 0.1665 0.9658; 0.1668 0.4167 0.9688; 0.9994 0.4994 0.2160; 0.1668 0.7499 0.2164; 0.9970 0.6638 0.4713; 0.1535 0.9087 0.4676; 0.9990 0.5002 0.7212; 0.1666 0.7491 0.7201; 0.9997 0.6672 0.9662; 0.1684 0.9167 0.9697; 0.3304 0.0028 0.2215; 0.4988 0.2464 0.2167; 0.3331 0.1816 0.4712; 0.5013 0.4202 0.4703; 0.3334 0.9995 0.7148; 0.5005 0.2507 0.7204; 0.3327 0.1650 0.9659; 0.4995 0.4160 0.9667; 0.3335 0.4993 0.2201; 0.4870 0.7568 0.2172; 0.3335 0.6664 0.4715; 0.5130 0.9098 0.4698; 0.3337 0.5002 0.7182; 0.5017 0.7492 0.7205; 0.3337 0.6662 0.9663; 0.4982 0.9174 0.9665; 0.6665 0.0003 0.2154; 0.8348 0.2457 0.2186; 0.6665 0.1673 0.4670; 0.8335 0.4143 0.4703; 0.6663 0.0004 0.7207; 0.8332 0.2500 0.7182; 0.6663 0.1665 0.9688; 0.8337 0.4161 0.9666; 0.6669 0.4850 0.2158; 0.8464 0.7580 0.2195; 0.6696 0.6639 0.4656; 0.8332 0.9168 0.4707; 0.6672 0.5016 0.7212; 0.8316 0.7499 0.7172; 0.6666 0.6672 0.9723; 0.8334 0.9176 0.9668"}}, "run_times": ["one route's r²SCAN+rVV10 relaxations and elastic bands in our DFT code, with starts and steps from PET-MAD (96 atoms): 1,285 s on 8 vCPUs (AMD EPYC 9755).", "a search for paths with PET-MAD, and its r²SCAN+rVV10 saddles in our DFT code, 2 runs (96 atoms): 1,958 to 5,526 s each on 16 vCPUs (AMD EPYC 9755, Intel Xeon 6975P-C).", "r²SCAN+rVV10 single points in our DFT code, with a search for lower electronic states and Bader charges (96 atoms): 981 s on 8 vCPUs (AMD EPYC 9755).", "the phases, bands and saddle relaxed again in r²SCAN, in our DFT code, with steps from PET-MAD (96 atoms): 1,933 s on 8 vCPUs (AMD EPYC 9755).", "r²SCAN single points in our DFT code, with a search for lower electronic states (96 atoms): 188 s on 8 vCPUs (AMD EPYC 9755).", "the phases, bands and saddle relaxed again in PBEsol, in our DFT code, with steps from PET-MAD (96 atoms): 1,010 s on 8 vCPUs (AMD EPYC 9755).", "PBEsol single points in our DFT code, with a search for lower electronic states (96 atoms): 116 s on 8 vCPUs (AMD EPYC 9755).", "the phases, bands and saddle relaxed again in LDA, in our DFT code, with steps from PET-MAD (96 atoms): 1,013 s on 8 vCPUs (AMD EPYC 9755).", "LDA single points in our DFT code, with a search for lower electronic states (96 atoms): 126 s on 8 vCPUs (AMD EPYC 9755).", "HSE06 single points in our DFT code, with a search for lower electronic states (96 atoms): 47 s on one H100.", "r²SCAN+rVV10 single points in our DFT code, with a search for lower electronic states and Berry phases (96 atoms): 360 s on 8 vCPUs (AMD EPYC 9755).", "r²SCAN single points in our DFT code, with a search for lower electronic states and Berry phases (96 atoms): 398 s on 8 vCPUs (AMD EPYC 9755).", "PBEsol single points in our DFT code, with a search for lower electronic states and Berry phases (96 atoms): 256 s on 8 vCPUs (AMD EPYC 9755).", "LDA single points in our DFT code, with a search for lower electronic states and Berry phases (96 atoms): 246 s on 8 vCPUs (AMD EPYC 9755)."]}